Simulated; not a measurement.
{"material": "AlN with Y on 8.33% of the cation sites, as a (0001) film at -1% biaxial strain", "series": ["AlN with 4 X on cation sites, in a cell of 48 formula units, as a film at -1% strain: the element X changes", "AlN with 4 Y on cation sites, in a cell of 48 formula units, as a film: the strain changes", "Wurtzites with 4 Y on cation sites, in a cell of 48 formula units, as a film at -1% strain: the host changes", "AlN with n Y on cation sites, in a cell of 48 formula units, as a film at -1% strain: the number n changes"], "method": "Plane-wave PAW DFT in our DFT code, with static nuclei, in a neutral periodic cell of 48 formula units, Al44Y4N48. Structures were searched with the learned potential PET-MAD, which also proposed the steps, and relaxed on r²SCAN+rVV10's forces at the k-point (¼, ¼, ¼). Values in r²SCAN, PBEsol and LDA are each relaxed again in that functional, on its own lattice, and HSE06's are single points on the r²SCAN+rVV10 structures. Energies, gaps and charges are taken on four k-points that include Γ, after a search for lower electronic states, which also tries spin in the main method, and in the others if the gap is narrow. A gap is between the last filled and the first empty level there, a defect's included. The smooth cutoff is centred at 570 eV, or 510 eV in HSE06. The film is a bulk cell with no surfaces, whose plane is held at this strain from the same composition's stress-free wurtzite phase (positive is tensile). Its height is free. The cations are in one fixed quasi-random arrangement. Coordinations are Hoppe's effective ones, with their weighted bond lengths. The dopants' and vacancies' sites aren't searched again in the reversed state, so it can differ in energy. Uniform reversal is a climbing elastic band on which the columns of atoms along c are held in step. The atoms are otherwise free. A barrier is its top over the starting state. That top wasn't tested for a second unstable direction, so a lower way may lie beside it. The polarisation is half the charge that a reversal moves along c, by Berry phases. Those phases, and the images' and the reversed state's energies, are at (¼, ¼, ¼). The steepest slope is the field along c at which the band's own path would run downhill throughout. Nothing is relaxed in a field, so it only estimates the intrinsic coercive field. Real films switch by nuclei and moving walls, at lower fields. The free path holds no atoms, and its barrier depends on the cell's size. It was searched with PET-MAD, on which its way between the saddles rests. The other methods have only the saddle that is highest in the main one.", "known_errors": ["The checks against measurements give mean differences, for r²SCAN+rVV10 unless another method is named. Our marks were set beforehand. A value's is in brackets, and changes between compositions or stresses have to be within 50% of their size, with 80% going the right way.", "The polarisation, against the remanent one of AlScN, AlBN, AlYN, AlGdN, GaScN and ZnMgO films: 7% off on 15 values (mark 10%); the changes are 37% off; 6 of 6 go the right way. This met our marks.", "The steepest slope of a uniform reversal's energy against its polarisation, in stress-free cells, against alloy films' coercive fields: 4.0 times as large on 9 values (mark 50%). This missed our marks. In clamped AlScN it's 6 times. Films switch by nuclei and moving walls.", "That slope's relative changes, against those of coercive fields: the changes are 39% off; 12 of 14 go the right way. This met our marks.", "Barriers have no measured values. Other dopants weren't checked, nor the effects of vacancies.", "VASP's r²SCAN+rVV10 differs by 1% on 6 barriers (of 228 meV per formula unit on average).", "In undoped crystals, on 24 barriers (of 409 meV per formula unit on average), the differences from the RPA are 3% for r²SCAN+rVV10, 4% for r²SCAN, 8% for PBEsol, 4% for LDA and 2% for HSE06.", "The free path is searched twice, the second time harder, and the lower sound one is kept. ", "Our DFT code warns that the Berry phases' mesh is coarse, but 2×2×4 k-points changed 7 polarisations by 0.2% at most.", "Another quasi-random arrangement of the dopants changed 12 uniform barriers by 4% on average, and 19 meV per formula unit at most."], "starting_state": {"r²SCAN+rVV10": {"a_A": 3.135, "c_A": 5.055, "c_over_a": 1.613, "mean_u": 0.3813, "least_and_most_buckling_of_a_column_A": [0.43, 0.67], "volume_per_cation_site_A3": 21.51, "by_element": {"Al": {"coordination": 4.0, "bond_A": 1.89, "bader_charge_e": 2.5}, "Y": {"coordination": 4.0, "bond_A": 2.179, "bader_charge_e": 1.97}, "N": {"coordination": 3.8, "bond_A": 1.897, "bader_charge_e": -2.45}}, "mean_stress_in_the_plane_GPa": -4.3}, "gap_eV": {"r²SCAN+rVV10": 4.25, "HSE06": 5.03}}, "uniform_reversal": {"by the layered hexagonal structure": {"motion": "Each buckled layer flattens, and buckles the other way.", "barrier_meV_per_formula_unit": {"r²SCAN+rVV10": 484.7, "r²SCAN": 486.8, "PBEsol": 442.2, "LDA": 454.1, "HSE06": 476.9}, "polarisation_uC_per_cm2": {"r²SCAN+rVV10": 132.0, "r²SCAN": 131.7, "PBEsol": 131.0, "LDA": 133.1}, "steepest_slope_as_a_field_there_and_back_MV_per_cm": {"r²SCAN+rVV10": [39.6, 39.5], "r²SCAN": [39.5, 39.5], "PBEsol": [36.3, 36.3], "LDA": [37.8, 37.8]}, "reversed_state's_energy_meV_per_formula_unit": {"r²SCAN+rVV10": 0.7, "r²SCAN": 0.6, "PBEsol": 0.5, "LDA": 0.5}, "r²SCAN+rVV10": {"anions'_mean_travel_against_the_cations_A": 1.2, "effective_charge_of_an_anion_over_that_travel_e": -2.95, "images": {"charge_switched_uC_per_cm2": [0.0, 6.7, 18.3, 38.1, 66.6, 98.6, 132.0, 165.7, 197.9, 226.0, 246.0, 257.4, 264.0], "energy_meV_per_formula_unit": [0.0, 18.1, 72.8, 174.7, 318.0, 438.5, 484.7, 438.0, 316.4, 174.9, 72.1, 18.2, 0.7], "largest_force_left_eV_per_A": 0.04}}, "top": {"r²SCAN+rVV10": {"a_A": 3.135, "c_A": 4.586, "c_over_a": 1.463, "mean_u": 0.5, "least_and_most_buckling_of_a_column_A": [-0.01, 0.01], "volume_per_cation_site_A3": 19.51, "by_element": {"Al": {"coordination": 3.3, "bond_A": 1.806, "bader_charge_e": 2.52}, "Y": {"coordination": 4.3, "bond_A": 2.129, "bader_charge_e": 1.93}, "N": {"coordination": 3.2, "bond_A": 1.81, "bader_charge_e": -2.47}}, "mean_stress_in_the_plane_GPa": -37.2}, "gap_eV": {"r²SCAN+rVV10": 3.15, "HSE06": 3.85}}}}, "lowest_free_path_found": {"search": "PET-MAD relaxed 10 paths, towards 1 reversed state. The one that was kept, by its r²SCAN+rVV10 top, began as the route by the layered hexagonal structure, taken by single columns. It has 21 high summits in PET-MAD, of which r²SCAN+rVV10 refined 1.", "barrier_meV_per_formula_unit": {"r²SCAN+rVV10": 73.8, "r²SCAN": 69.5, "PBEsol": 73.9, "LDA": 77.2, "HSE06": 70.4}, "r²SCAN+rVV10": {"barrier_eV_per_cell": 3.54, "barrier_over_the_lowest_uniform_one": 0.15, "columns_at_the_top": {"under a fifth of the way": 10, "on their way": 1, "over four fifths of the way": 13}}, "top": {"r²SCAN+rVV10": {"a_A": 3.135, "c_A": 5.171, "c_over_a": 1.65, "mean_u": 0.5138, "least_and_most_buckling_of_a_column_A": [-0.71, 0.71], "volume_per_cation_site_A3": 22.0, "by_element": {"Al": {"coordination": 3.9, "bond_A": 1.884, "bader_charge_e": 2.5}, "Y": {"coordination": 4.0, "bond_A": 2.189, "bader_charge_e": 1.98}, "N": {"coordination": 3.8, "bond_A": 1.891, "bader_charge_e": -2.45}}, "mean_stress_in_the_plane_GPa": -4.2}, "gap_eV": {"r²SCAN+rVV10": 3.82, "HSE06": 4.56}}}, "changes": {"from": "AlN with Y on 8.33% of the cation sites, as a (0001) film at 0% biaxial strain", "the barrier to uniform reversal by the layered hexagonal structure, in meV per formula unit": {"r²SCAN+rVV10": 76.7, "r²SCAN": 74.7, "PBEsol": 75.7, "LDA": 79.2, "HSE06": 75.4, "methods_agree_on_the_sign": "yes"}, "the barrier on the lowest free path found, in meV per formula unit": {"r²SCAN+rVV10": -1.0, "r²SCAN": -1.7, "PBEsol": 0.1, "LDA": 0.4, "HSE06": -1.3, "methods_agree_on_the_sign": "too close to tell"}, "the polarisation that reverses by the layered hexagonal structure, in μC/cm²": {"r²SCAN+rVV10": 5.1, "r²SCAN": 5.0, "PBEsol": 5.3, "LDA": 5.4, "methods_agree_on_the_sign": "yes"}}, "r²SCAN+rVV10_structure_at_the_top_by_the_layered_hexagonal_structure": {"cell_A": [[9.404, 0.0, 0.0], [0.0, 10.859, 0.0], [0.0, 0.0, 9.171]], "fractional_positions": {"Al": "0.9994 0.0025 0.9725; 0.1654 0.2514 0.9722; 0.0030 0.1682 0.2134; 0.1627 0.4185 0.2070; 0.9914 0.0033 0.4680; 0.1601 0.2511 0.4670; 0.0002 0.1688 0.7268; 0.1604 0.4158 0.7300; 0.9981 0.4998 0.9666; 0.1622 0.7504 0.9682; 0.0035 0.6651 0.2141; 0.1616 0.9140 0.2093; 0.9904 0.4993 0.4744; 0.1563 0.7506 0.4730; 0.9999 0.6639 0.7281; 0.1591 0.9165 0.7307; 0.3303 0.9989 0.9710; 0.5015 0.2445 0.9818; 0.3286 0.1682 0.2065; 0.4999 0.4099 0.2142; 0.5074 0.2446 0.4560; 0.3282 0.1614 0.7343; 0.3321 0.5013 0.9698; 0.5002 0.7526 0.9593; 0.3285 0.6710 0.2018; 0.4986 0.9233 0.2078; 0.5057 0.7532 0.4857; 0.3280 0.6756 0.7370; 0.5028 0.9198 0.7340; 0.6700 0.9990 0.9685; 0.8341 0.2481 0.9745; 0.6703 0.1636 0.2128; 0.8381 0.4102 0.2113; 0.6762 0.0007 0.4733; 0.8345 0.2489 0.4652; 0.6732 0.1588 0.7268; 0.8385 0.4130 0.7294; 0.6699 0.4983 0.9703; 0.8362 0.7519 0.9622; 0.8381 0.9224 0.2161; 0.6770 0.4980 0.4710; 0.8381 0.7526 0.4833; 0.6714 0.6710 0.7258; 0.8385 0.9182 0.7264", "Y": "0.3311 0.9972 0.4700; 0.5021 0.4081 0.7201; 0.3290 0.5063 0.4654; 0.6671 0.6698 0.2225", "N": "0.0015 0.0054 0.2117; 0.1654 0.2530 0.2095; 0.9994 0.1657 0.4723; 0.1416 0.4097 0.4641; 0.9999 0.0045 0.7290; 0.1674 0.2510 0.7296; 0.0001 0.1683 0.9679; 0.1657 0.4178 0.9743; 0.9969 0.5013 0.2118; 0.1642 0.7483 0.2088; 0.9983 0.6614 0.4781; 0.1375 0.9084 0.4656; 0.9988 0.4985 0.7291; 0.1604 0.7533 0.7325; 0.9977 0.6651 0.9642; 0.1638 0.9167 0.9749; 0.3288 0.0020 0.2111; 0.4996 0.2430 0.2107; 0.3320 0.1905 0.4672; 0.5226 0.4072 0.4594; 0.3277 0.9948 0.7303; 0.5016 0.2184 0.7254; 0.3309 0.1661 0.9733; 0.4987 0.4136 0.9738; 0.3343 0.5021 0.2094; 0.4781 0.7641 0.2121; 0.3318 0.6979 0.4753; 0.5261 0.9112 0.4780; 0.3127 0.5120 0.7278; 0.5012 0.7510 0.7327; 0.3323 0.6689 0.9650; 0.5000 0.9202 0.9635; 0.6684 0.9976 0.2108; 0.8367 0.2459 0.2193; 0.6716 0.1630 0.4621; 0.8340 0.4124 0.4707; 0.6727 0.9960 0.7313; 0.8321 0.2484 0.7205; 0.6700 0.1652 0.9774; 0.8356 0.4125 0.9700; 0.6693 0.4788 0.2076; 0.8576 0.7630 0.2253; 0.6692 0.6642 0.4817; 0.8345 0.9170 0.4744; 0.6883 0.5093 0.7324; 0.8376 0.7533 0.7197; 0.6686 0.6686 0.9654; 0.8359 0.9164 0.9683"}}, "run_times": ["one route's r²SCAN+rVV10 relaxations and elastic bands in our DFT code, with starts and steps from PET-MAD (96 atoms): 547 s on 8 vCPUs (AMD EPYC 9755).", "a search for paths with PET-MAD, and its r²SCAN+rVV10 saddles in our DFT code, 2 runs (96 atoms): 2,807 to 6,414 s each on 16 vCPUs (AMD EPYC 9755).", "r²SCAN+rVV10 single points in our DFT code, with a search for lower electronic states and Bader charges (96 atoms): 321 s on 8 vCPUs (AMD EPYC 9755).", "the phases, bands and saddle relaxed again in r²SCAN, in our DFT code, with steps from PET-MAD (96 atoms): 313 s on 8 vCPUs (AMD EPYC 9755).", "r²SCAN single points in our DFT code, with a search for lower electronic states (96 atoms): 252 s on 8 vCPUs (AMD EPYC 9755).", "the phases, bands and saddle relaxed again in PBEsol, in our DFT code, with steps from PET-MAD (96 atoms): 257 s on 8 vCPUs (AMD EPYC 9755).", "PBEsol single points in our DFT code, with a search for lower electronic states (96 atoms): 53 s on 8 vCPUs (AMD EPYC 9755).", "the phases, bands and saddle relaxed again in LDA, in our DFT code, with steps from PET-MAD (96 atoms): 322 s on 8 vCPUs (AMD EPYC 9755).", "LDA single points in our DFT code, with a search for lower electronic states (96 atoms): 32 s on 8 vCPUs (AMD EPYC 9755).", "HSE06 single points in our DFT code, with a search for lower electronic states (96 atoms): 22 s on one H100.", "r²SCAN+rVV10 single points in our DFT code, with a search for lower electronic states and Berry phases (96 atoms): 457 s on 8 vCPUs (AMD EPYC 9755).", "r²SCAN single points in our DFT code, with a search for lower electronic states and Berry phases (96 atoms): 302 s on 8 vCPUs (AMD EPYC 9755).", "PBEsol single points in our DFT code, with a search for lower electronic states and Berry phases (96 atoms): 91 s on 8 vCPUs (AMD EPYC 9755).", "LDA single points in our DFT code, with a search for lower electronic states and Berry phases (96 atoms): 65 s on 8 vCPUs (AMD EPYC 9755)."]}